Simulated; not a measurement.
{"formula": "Y5Rh4Ir", "space_group": "P4/mmm", "property": "plasma frequency and Fermi velocity", "method": {"name": "r²SCAN", "program": "The DFT code and BoltzTraP2 26.3.1", "known_error": "In our tests on 28 metals, its plasma frequencies missed the measured ones by 13% in the median and were mostly too high, most of all in the magnets Fe and FeSn, at 1.7 and 2.6 times the measured."}, "notes": ["BoltzTraP2 interpolated the bands from 4536 irreducible k-points. The sums over the Fermi surface are at 300 K, without spin–orbit coupling. The plasma frequency is Drude's, unscreened. All electrons are taken to have one mean free path λ, which isn't calculated. Correlations that make electrons heavier are left out.", "These are the figures of the magnetic order that is given, and can change much with that order."], "caution": "The crystal's structure or ground state is in some doubt; see the notes after the results.", "structure": {"cell": {"a": 3.422, "c": 17.025}, "sites": [["Y", "1a", 0, 0, 0], ["Y", "2g", 0, 0, 0.1999], ["Y", "2g", 0, 0, 0.4004], ["Rh", "2h", 0.5, 0.5, 0.0999], ["Rh", "2h", 0.5, 0.5, 0.2989], ["Ir", "1d", 0.5, 0.5, 0.5]], "relaxed_in": "r²SCAN", "starting_structure": "a calculated one from the Alexandria database"}, "values": {"plasma_frequency_eV": 3.76, "rms_fermi_velocity_1e5_m_per_s": 5.02, "resistivity_times_mean_free_path_1e-16_ohm_m2": 19.7, "lowest_plasma_frequency_eV": 3.48, "highest_plasma_frequency_eV": 4.26, "resistivity_times_mean_free_path_along_best_axis_1e-16_ohm_m2": 16.3, "resistivity_times_mean_free_path_along_worst_axis_1e-16_ohm_m2": 22.0, "spin_polarisation_of_current_percent": -1}, "ground_state": {"method": "r²SCAN", "program": "dft", "energy_above_hull_meV_per_atom": 7, "magnetic_order": "ferromagnetic", "kind_of_order_is_decided_in_this_method": false}, "notes_on_the_results": {"notes": ["The plasma frequency is 3.48 eV in the ab plane and 4.26 along c, with a root mean square of 3.76.", "The resistivity times λ is 22.0 × 10⁻¹⁶ Ω m² in the ab plane and 16.3 along c, with a harmonic mean of 19.7.", "The mean plasma frequency is 2.64 eV for the majority spin and 2.68 eV for the minority spin, which add in squares. In these sums the two spins have 0.23 and 0.20 states per eV and atom, with root-mean-square velocities of 4.84 and 5.23 × 10⁵ m/s. With one relaxation time, the current's spin polarisation is 1%, in favour of the minority spin.", "The remaining notes are on the crystal's structure and ground state.", "The magnetic order is undecided, since the lowest states are too close to rank with confidence. DFT often gives a metal weak moments that the real one lacks, so this one's may not be real."]}, "run_times": {"this_property": ["r²SCAN single point with band energies, 23 runs (10 atoms, 400 k-points, spin-polarised): from 18 s (bands at 56 k-points) to 44 s (bands at 320 k-points) on 16 vCPUs (AMD EPYC), summing to 13 min.", "BoltzTraP2, band interpolation and Boltzmann transport, 5 runs (10 atoms, 22 bands): from 17 s (275 irreducible k-points) to 42 s (1,740 irreducible k-points) on 4 vCPUs (AMD EPYC), summing to 1.9 min.", "BoltzTraP2, band interpolation and Boltzmann transport (10 atoms, 22 bands, 4,536 irreducible k-points): 2.0 min on 32 vCPUs (AMD EPYC).", "Together these used 4.6 vCPU-hours."]}}